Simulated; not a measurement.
{"property": "capture of carriers at a defect's level", "host": "rutile SnO₂", "formula": "SnO2", "space_group": "P4_2/mnm", "defect": "Ni on a site of Sn", "symbol": "Ni_Sn", "level": "(+1/0)", "series": ["Capture at the levels of Ni_Sn in rutile SnO₂", "Capture at the (+1/0) level of Ni_Sn in rutile SnO₂, alone and with a neighbouring defect", "Capture at the (+1/0) level of defects on a site of Sn in rutile SnO₂", "Capture at the (+1/0) level of Ni on a cation's site, in several hosts"], "method": "Every value is calculated by DFT, and not measured, in our plane-wave PAW DFT code. Each is under its method's name: the screened hybrid HSE06; DD-r²SCAN, which is r²SCAN with a share of 1/ε∞ = 0.243 of unscreened exact exchange; the middle-range hybrid HISS; or plain r²SCAN, whose gap is too narrow. The cell has 120 sites, on r²SCAN's lattice, with one mean-value k-point and smooth cutoffs centred on 510 eV (HSE06 and HISS) and 540 eV (DD-r²SCAN and r²SCAN). Each charge's start came from a search of many sites, shapes and spins in r²SCAN and HSE06. HSE06 relaxed those starts. To find two states that a downhill path joins, one charge's structure is then given the other charge and relaxed. Each method relaxed both states at those spins, and followed each along the line through the minima, with closed shells kept unpolarised. Lower electronic states were searched for at both minima's structures, and not at the other points. The points take a looser SCF tolerance than the default, which moved a test's energy by under 0.2 meV. Where the carrier leaves its orbital on the defect, the difference of the two curves is extended as a straight line. Levels have Kumagai and Oba's correction (Phys. Rev. B 89, 195205), and count from that method's own band edges. The ions beyond the cell are added, as a second vibration that a point charge displaces, to the relaxation energies, Huang–Rhys factors, light, barriers and cross-sections. Cross-sections follow Alkauskas, Yan and Van de Walle (Phys. Rev. B 90, 075202), on each method's anharmonic curves. All take HSE06's electron–phonon coupling with the bands within 26 meV of the edge, uncorrected for the cell's charge, and a point charge's Sommerfeld factor at HSE06's harmonic mean mass. That analysis is by our own code. There is no spin–orbit coupling, dispersion term, vibrational entropy or narrowing of the gap by vibrations.", "lab_check": {"result": "This kind missed most of the marks that were set before it was compared with measurements. Only its levels passed. The figures are HSE06's, mostly for Si, Ge and GaN, and no gate oxide or silicon nitride was checked.", "levels": "Passed in HSE06 and DD-r²SCAN, and missed in the other two. 55 of 57 were found, and missed by 0.13 eV on average (10% of the gap), and by up to 0.67. DD-r²SCAN's missed by 0.13, HISS's by 0.18 and r²SCAN's by 0.28. Differences within a host missed by 0.14 eV, which is 90% of their mean size, though those over 0.2 eV had the right sign in 93% of pairs. The only three in oxides (Ga₂O₃ and ZnO) were all about 0.4 eV too shallow (34 to 71% of their depth). HSE06's gaps of GaN and AlN are 8% too narrow, and the other hybrids' 5 to 16% too wide. Oxides' gaps may be further off.", "relaxation_energies": "Missed. 20 were too large by 0.17 eV on average (53% of the measured mean), as an offset and not a factor, and the other hybrids' were larger still. In GaN about 0.07 eV of that comes from how the measured ones are defined. Changes within a host were good to 28%, and those over 0.1 eV had the right sign in 96% of pairs. Ten phonon energies were 37% too low, largely as they leave out the ions beyond the cell.", "light": "Missed. All 16 energies were too low, by 0.45 eV on average (17%; DD-r²SCAN's missed by 12% and HISS's by 11%) and by up to 1.3 in ZnO, though changes over 0.2 eV within a host all had the right sign. Ten widths in GaN were within 11% on average, but their order was unreliable.", "cross_sections": "Missed badly. 30 of 44 got a value. The 16 that release under three times their relaxation energy were off by a median factor of 10, and by up to 10⁵. The other 14 were off by a median factor of about 6,000, and by up to 10¹⁰ or more, nearly all too low, as were all 7 at attractive centres.", "barriers": "Missed. The cross-sections' own had a value for only 11, which missed by 0.02 eV on average, or as much as their size. Of the 16 classical barriers on the curves, 8 were under 0.1 eV, and the rest were 0.12 to 2.3 eV. So a high barrier or a small cross-section here doesn't show that the real capture is slow."}, "known_error": "A random sample, of 69 levels of 25 defects, was repeated in HSE06 in a cell about twice as large, at one k-point. In gaps over 2 eV the levels moved by 0.3% of the gap on average, the relaxation energies by 1.5% of their mean and the barriers by 5% of theirs. In narrower gaps those were 1.3%, 7% and 27%, the last mostly in a few cases. Cross-sections typically moved under twofold, but at worst by over 10⁵ (in Ge). By the later, fuller set of those repeats, about one in nine distances between the minima, and one in seven Huang–Rhys factors, moved by 10% or more. Searching 26 crossings in all coordinates changed their barriers by about 20% of their mean, and lowered 5 by over 0.1 eV. In a small cell, VASP's HSE06 repeated 172 sums of the two relaxation energies to 0.3% of their mean in the wider gaps, and to 0.5% in the narrower. In one more it ended in another electronic state, and was 55% higher. A barrier that rests on an extended curve is rough. Searching 47 defects again, with three times the random moves, found a state that was over 0.1 eV lower at 5 of their 154 stable charges (3%), all in oxides.", "definitions": "Q is the mass-weighted distance along the straight line from the higher charge's minimum (x = 0) to the lower's (x = 1). A charge's relaxation energy is its energy at the other's structure above its own minimum. Its phonon energy is from the cell's curvature along Q about that minimum, and its Huang–Rhys factor counts the phonons in its relaxation. A barrier on the curves is the least classical energy at which the two states meet, with the carrier at its band's edge. Tunnelling or a crossing off the line can make a real activation energy far lower, and a repulsive centre's field adds to it. Marcus's is (released − λ)²/4λ, for the mean relaxation energy λ, where the two are within twofold. A capture is inverted if it releases more than the final charge's relaxation energy. Light's energies are vertical ones, between the level and that band's edge. They're given where they lie in the gap and both charges keep the carrier on the defect, and don't show that it glows. A width is at half height, for a Gaussian. It takes one vibration along the line for all those in the cell, and so is narrower than they would give wherever soft and stiff ones both take part. A cross-section is for direct capture by many phonons alone, into one final structure, and is the coefficient over √(3kT/m), with the density-of-states mass. It leaves out capture through excited or hydrogen-like states, other vibrations, Auger capture and light, so a real one can be far larger. The carrier is taken to be in its band, though many oxides trap holes by themselves. A host's atom between the sites, with an empty site beside it, has sometimes just swung aside by about 1 Å, with its bonds whole. A small v is a vacancy.", "notes_with_values_in_HSE06_unless_they_name_another_method": ["Some of these results are doubtful; see the notes after them."], "band_gap_eV": {"HSE06": 2.86, "DD-r²SCAN": 3.99, "HISS": 4.05, "r²SCAN": 1.78}, "level_above_valence_band_eV": {"HSE06": 0.36, "DD-r²SCAN": 1.03, "HISS": 1.04}, "distance_between_the_minima_u½Å": {"HSE06": 2.75, "DD-r²SCAN": 2.89, "HISS": 2.99}, "longest_move_of_an_atom_Å": {"HSE06": 0.14, "DD-r²SCAN": 0.15, "HISS": 0.15}, "part_of_each_relaxation_energy_from_ions_beyond_the_cell_eV": 0.28, "states": [{"charge": 1, "net_spin_μB": 1, "structure_in_HSE06": "One Ni lies on a 6-fold site of Sn, with 6 O at 1.84 to 1.93 Å.", "relaxation_is_a_rough_one_from_an_extended_curve_in": "HSE06", "relaxation_energy_eV": {"HSE06": 0.9, "DD-r²SCAN": 1.04, "HISS": 1.16}, "phonon_energy_meV": {"HSE06": 27, "DD-r²SCAN": 27, "HISS": 28}, "Huang_Rhys_factor": {"HSE06": 27.0, "DD-r²SCAN": 31.0, "HISS": 35.0}}, {"charge": 0, "net_spin_μB": 0, "structure_in_HSE06": "One Ni lies on a 6-fold site of Sn, with 6 O at 1.92 to 1.93 Å.", "relaxation_energy_eV": {"HSE06": 1.08, "DD-r²SCAN": 1.15, "HISS": 1.2}, "phonon_energy_meV": {"HSE06": 32, "DD-r²SCAN": 32, "HISS": 32}, "Huang_Rhys_factor": {"HSE06": 28.0, "DD-r²SCAN": 31.0, "HISS": 33.0}}], "electron_capture": {"reaction": "Ni_Sn(+1) + e⁻ → Ni_Sn(0)", "centre": "attractive", "energy_released_eV": {"HSE06": 2.5, "DD-r²SCAN": 2.96, "HISS": 3.01}, "Marcus's_barrier_eV": {"HSE06": 0.57, "DD-r²SCAN": 0.8, "HISS": 0.72}, "emitted_light_eV": {"HSE06": 1.42, "DD-r²SCAN": 1.81, "HISS": 1.81}, "its_width_at_0_K_eV": {"HSE06": 0.5, "DD-r²SCAN": 0.5, "HISS": 0.51}, "doubts_on_the_cross_section": "The coupling along the line is very weak, as it is where symmetry forbids it, so other vibrations, or a band just past the edge, may carry the capture. An attractive centre often captures much faster through its hydrogen-like states.", "direct_multiphonon_cross_section_at_300_K_cm²": {"HSE06": 8.9e-24, "DD-r²SCAN": "under 1e-24", "HISS": "under 1e-24"}, "in_HSE06": {"coupling_eV_per_u½Å": 0.0003, "coupling_taken_at": "Ni_Sn(+1)", "Sommerfeld_factor_at_300_K": 7.0, "coefficient_at_300_K_cm³_per_s": 2.2e-16, "cross_section_cm²": {"150 K": "under 1e-24", "450 K": 7.2e-23}, "its_activation_energy_near_300_K_eV": 0.12}}, "hole_capture": {"reaction": "Ni_Sn(0) + h⁺ → Ni_Sn(+1)", "centre": "neutral", "energy_released_eV": {"HSE06": 0.36, "DD-r²SCAN": 1.03, "HISS": 1.04}, "barrier_on_the_curves_eV": {"DD-r²SCAN": 0.0, "HISS": 0.0}, "Marcus's_barrier_eV": {"HSE06": 0.1, "DD-r²SCAN": 0.0, "HISS": 0.0}, "absorbed_light_that_frees_the_carrier_eV": {"HSE06": 1.44, "DD-r²SCAN": 2.17, "HISS": 2.24}, "doubts_on_the_cross_section": "A value over 3.1e-14 cm² passes what s-wave scattering allows at 300 K, so it only shows that the capture is very fast.", "direct_multiphonon_cross_section_at_300_K_cm²": {"HSE06": 1.4e-15, "DD-r²SCAN": 6e-14, "HISS": 5e-14}, "its_range_among_the_hybrids_in_decades": 1.6, "in_HSE06": {"coupling_eV_per_u½Å": 0.055, "coupling_taken_at": "Ni_Sn(+1)", "Sommerfeld_factor_at_300_K": 1.0, "coefficient_at_300_K_cm³_per_s": 1.4e-08, "cross_section_cm²": {"150 K": 5.6e-16, "450 K": 2.4e-15}, "its_activation_energy_near_300_K_eV": 0.04}}, "agreement_between_methods": {"the_level_lies": {"in the gap's lower half": "HSE06, DD-r²SCAN and HISS"}, "the_lower_barrier_on_the_curves_is": {"the hole's": "HSE06, DD-r²SCAN and HISS"}, "the_electron's_capture_is": {"inverted": "HSE06, DD-r²SCAN and HISS"}, "the_hole's_capture_is": {"not inverted": "HSE06, DD-r²SCAN and HISS"}, "range_of_λ_among_the_hybrids_as_percent_of_its_mean": 17}, "atoms_in_HSE06": {"orbital_that_takes_the_carrier": "By Löwdin's projections at x = 0.5 and one k-point, which can make like atoms differ, it has 77% on O6 (mostly p), and 2% on the half of the atoms that is furthest from the defect.", "bonds_and_near_distances_that_change_most_Å_from_+1_to_0": ["Sn2–O6 2.306 → 2.097", "Sn1–O6 2.305 → 2.096", "O1–Ni1 1.845 → 1.929", "O9–Sn2 2.019 → 2.089", "Sn1–O8 2.019 → 2.089", "O7–Sn3 2.146 → 2.099"], "columns": "atom | place at x = 0, in Å from the defect's middle | move to x = 1, in Å | moments at x = 0 and 1, in μB | Bader charges likewise", "nearest_atoms": ["Ni1 | 0.00 0.00 0.00 | -0.08 -0.08 0.00 | -0.01 0.00 | 1.64 1.65", "O1 | 1.31 1.30 0.00 | -0.02 -0.02 0.00 | -0.01 0.00 | -1.12 -1.16", "O2 | 0.81 -0.93 1.46 | -0.02 -0.03 0.01 | 0.02 0.00 | -1.14 -1.16", "O3 | 0.81 -0.93 -1.46 | -0.02 -0.03 -0.01 | 0.02 0.00 | -1.14 -1.16", "O4 | -0.93 0.81 1.46 | -0.02 -0.02 0.01 | 0.02 0.00 | -1.14 -1.16", "O5 | -0.93 0.81 -1.46 | -0.02 -0.02 -0.01 | 0.02 0.00 | -1.14 -1.16", "O6 | -1.37 -1.36 0.00 | -0.07 -0.08 0.00 | 0.86 0.00 | -0.67 -1.16", "Sn1 | -2.50 -2.49 -1.67 | 0.08 0.08 0.07 | 0.01 0.00 | 2.61 2.62", "Sn2 | -2.50 -2.49 1.67 | 0.08 0.09 -0.08 | 0.01 0.00 | 2.61 2.62", "O7 | -3.33 -3.32 0.00 | -0.01 -0.01 0.00 | 0.00 0.00 | -1.29 -1.31", "O8 | -3.39 -3.39 -3.24 | 0.02 0.03 0.05 | 0.00 0.00 | -1.31 -1.32", "O9 | -3.39 -3.39 3.24 | 0.03 0.03 -0.05 | 0.00 0.00 | -1.31 -1.32", "Sn3 | -4.84 -4.84 0.00 | 0.02 0.02 0.00 | 0.00 0.00 | 2.63 2.63"]}, "curves_in_HSE06": {"columns": "x | Q in u½Å | the cell's energy in eV above its own minimum, of Ni_Sn(+1) | of Ni_Sn(0). Brackets mark a point that the curve leaves out, as one charge's electrons are changing their state there or before it, and a dash one that wasn't obtained.", "points": ["-2.08 | -5.73 | 2.601 | 6.001", "-1.51 | -4.16 | 1.394 | 4.194", "-0.97 | -2.68 | 0.590 | 2.737", "-0.46 | -1.27 | 0.135 | 1.594", "0.00 | 0.00 | 0.000 | 0.796", "0.25 | 0.69 | 0.041 | 0.465", "0.50 | 1.38 | 0.164 | 0.215", "0.75 | 2.06 | 0.358 | 0.056", "1.00 | 2.75 | (0.461) | 0.000", "1.40 | 3.85 | (0.641) | 0.160", "1.76 | 4.85 | (1.094) | 0.626", "2.11 | 5.82 | (1.877) | 1.428", "2.46 | 6.77 | (3.053) | 2.632"]}, "host_crystal": {"primitive_cell_Å": ["0.0000 0.0000 3.2007", "4.7596 0.0000 0.0000", "0.0000 4.7596 0.0000"], "supercell_matrix": [[-2, 2, -1], [2, -1, -2], [-2, -2, 1]], "nearest_image_Å": 12.4, "means_over_directions_in_r²SCAN": {"optical_permittivity": 4.12, "static_permittivity": 11.2, "mean_longitudinal_optical_phonon_meV": 79}, "masses_of_one_band_and_valley_in_HSE06": {"electron": {"density_of_states": 0.23, "harmonic_mean": 0.23}, "hole": {"density_of_states": 1.4, "harmonic_mean": 1.4}}}, "notes_on_the_results": {"notes_with_values_in_HSE06_unless_they_name_another_method": ["At the other charge's structure Ni_Sn(0) has a lower electronic state than the one whose values are given: by 0.10 eV in DD-r²SCAN (net spin 4 μB).", "In r²SCAN a carrier spread over the cell on relaxing, so there are no values."]}, "run_times": ["HSE06 relaxation and search for lower electronic states in our DFT code, 3 runs (120 atoms): 24 to 54 s each on one H100.", "HSE06 in our DFT code: both charges' relaxations, the points of both curves, and the searches for lower electronic states (120 atoms): 231 s on one H100.", "HSE06 relaxation of the perfect supercell, and band edges in the primitive cell, in our DFT code (120 atoms): 16 s on one H200.", "HSE06 electron–phonon couplings with the band edges in our DFT code (120 atoms): 70 s on one H100.", "DD-r²SCAN in our DFT code: both charges' relaxations, the points of both curves, and the searches for lower electronic states (120 atoms): 492 s on one H100.", "DD-r²SCAN relaxation of the perfect supercell, and band edges in the primitive cell, in our DFT code (120 atoms): 12 s on one H200.", "HISS in our DFT code: both charges' relaxations, the points of both curves, and the searches for lower electronic states (120 atoms): 332 s on one H100.", "HISS relaxation of the perfect supercell, and band edges in the primitive cell, in our DFT code (120 atoms): 22 s on one H200.", "r²SCAN in our DFT code: both charges' relaxations, the points of both curves, and the searches for lower electronic states (120 atoms): 687 s on 32 vCPUs (AMD EPYC 9755).", "r²SCAN relaxation of the perfect supercell, and band edges in the primitive cell, in our DFT code (120 atoms): 14 s on 32 vCPUs (Intel Xeon)."]}